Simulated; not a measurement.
{"material": "amorphous SiO₂/largely crystalline HfO₂ with an oxide layer of Pa", "family": "dipole layers between amorphous silica and largely crystalline hafnia", "design": {"dopant": "Pa", "codopant": null, "share": 50}, "added_cations_1e14_per_cm2": {"Pa": 7.26}, "method": "Learned potentials made this structure. NEP89 quenched the two films, and PET-MAD relaxed them, and then, with every mass set to 25 u, melted the middle of the stack at 5000 K, held it at 3200 K for 4.5 ps, cooled it to 1400 K in 9 ps and then to 100 K, and relaxed it. r²SCAN at 500 eV (PAW, Γ point, dipole correction) then relaxed it for up to 12 steps, towards 0.12 eV/Å. Atoms tagged 0 stayed where the potentials put them, and those tagged 2 moved as one body. The undoped stacks' and crystalline oxides' values were calculated beforehand in the DFT code, with the same PAW files. A threshold shift is the vacuum step of a blank, which is the same stack with a layer of HfO₂, less this stack's.", "check_against_measurements": "This method missed its check: for six elements, differences between mean shifts were 0.32 V off, where 0.25 was allowed and predicting no change gives 0.44. That supports a large change's direction, and not its size. The other quantities are unchecked. No measured shift was compared for Pa.", "limits": "There is no silicon channel, gate metal or fixed charge, and the layer was put at the interface by hand. The potentials have no explicit long-range electrostatics. PET-MAD's energies favour large dipoles more than r²SCAN's do, so it probably exaggerates differences between layers. The slab's free faces can set its gap. The melt's height is fixed by an assumed volume for each oxide, which the added thickness mostly repeats.", "note": "This is one small glass. Its step scatters from glass to glass by 0.6 to 1.2 V, depending on the layer, so only the mean of many is a prediction. A state's shares are as the DFT code divides it among the atoms, and another division would give other shares.", "zero_of_the_shifts": "The blank only adds HfO₂ to HfO₂, which should shift nothing, yet its vacuum step lies 0.26 ± 0.05 V from that of the stack with no layer, for an unknown cause. So the zero of these shifts is unsure by about that much, and those from the blank were mostly more negative than the measured ones.", "threshold_shift_of_all_cells_V": {"mean": -0.263, "standard_error": 0.056, "cells": 127, "mean_from_the_stack_with_no_layer": 0.001}, "r2SCAN": {"vacuum_step_hafnia_less_silica_eV": -0.554, "slab_gap_eV": 2.122, "highest_filled_state_shares": {"O": 0.95, "Si": 0.0, "Hf": 0.05, "Pa": 0.0}, "lowest_empty_state_shares": {"O": 0.09, "Si": 0.0, "Hf": 0.0, "Pa": 0.91}, "threshold_shift_V": -0.422, "largest_force_left_eV_per_angstrom": 1.161, "dopants": {"Pa": {"effective_coordination_number": 5.18, "oxygen_bond_angstrom": 2.172, "share_of_its_oxygens_on_Si": 0.25, "share_of_its_oxygens_on_Hf": 0.56}}, "Si_O_Si_bridges": 43, "oxygens_on_one_Si": 10, "O_O_bonds": 0}, "structure_from_the_learned_potentials": {"cell_angstrom": [10.5, 10.5, 30.0], "elements": "O O O O O O Si O Si Si Si O O O O O Si Si Si O O O O O O Si Si Si O O O Si O O O O Si O O O O Si O O O O Si Si O O Si Si O O Si O O O O O Si Si Si Si O O O Si O O O Si O O Hf O O Hf O Hf O O O Hf O Hf O O O O Hf O Hf Hf Hf Hf O O O O O O Hf O O O Hf O Hf O O O O Hf O O Hf Hf O O O Hf O O Hf O Hf O O O Hf Hf O O O Hf Hf O O O O Hf O O O O O O O O O O Pa O O Pa O O O Pa O O Pa O Pa Pa O O Pa O O Pa", "tags": "1011100110110100010100100110001000010111100100001000111100111110010101012111221222212211122121112112112221111211222212122112211221112212211122211111111111111111111111111111", "positions_angstrom": [[7.774, 2.595, 10.052], [5.072, 6.774, 6.633], [3.37, 7.076, 10.565], [6.235, 3.677, 12.208], [9.811, 6.573, 12.16], [7.881, 7.636, 6.296], [1.552, 8.604, 6.638], [7.152, 9.587, 12.665], [3.984, 5.666, 9.964], [4.148, 9.952, 6.471], [8.162, 0.037, 11.798], [3.356, 4.478, 10.9], [2.979, 3.093, 6.54], [4.424, 9.563, 12.476], [3.766, 5.393, 8.363], [9.77, 1.144, 8.728], [4.413, 2.364, 6.772], [5.774, 8.69, 12.275], [8.202, 1.289, 9.131], [5.573, 5.861, 10.068], [1.189, 4.68, 8.122], [5.832, 3.13, 6.464], [1.921, 0.297, 12.299], [2.469, 7.542, 7.503], [9.342, 5.638, 5.575], [1.874, 7.075, 11.225], [3.566, 0.413, 12.11], [9.357, 4.074, 6.021], [6.7, 7.83, 8.487], [0.802, 9.751, 7.502], [1.008, 6.757, 9.917], [0.252, 5.694, 8.983], [4.373, 0.968, 5.923], [9.897, 6.681, 7.983], [2.63, 5.498, 6.04], [7.909, 6.508, 10.528], [3.447, 0.871, 8.925], [7.934, 1.551, 12.368], [0.644, 9.908, 10.096], [2.362, 4.248, 15.767], [8.6, 4.238, 12.067], [7.42, 2.819, 6.744], [1.883, 1.278, 8.742], [7.983, 8.018, 18.673], [0.444, 3.66, 5.934], [4.423, 2.023, 8.36], [1.805, 4.212, 6.665], [0.62, 0.262, 8.741], [5.738, 7.214, 12.926], [3.784, 10.035, 8.063], [9.432, 7.019, 6.442], [6.34, 7.835, 6.91], [1.302, 8.368, 12.026], [9.85, 4.852, 9.995], [6.558, 7.143, 9.94], [9.094, 1.12, 17.065], [8.34, 2.939, 5.335], [7.462, 1.465, 7.677], [6.004, 8.435, 10.705], [3.777, 0.692, 10.51], [4.406, 7.528, 16.334], [9.036, 5.559, 11.21], [2.759, 4.607, 12.45], [3.541, 6.37, 7.088], [8.438, 3.956, 7.42], [7.942, 0.036, 10.175], [2.795, 9.296, 5.766], [7.579, 3.004, 11.645], [5.598, 9.187, 6.346], [9.708, 10.075, 12.256], [0.24, 7.899, 5.899], [0.762, 9.863, 11.693], [7.623, 2.962, 22.646], [6.351, 1.523, 17.132], [3.589, 5.005, 18.749], [9.379, 10.024, 19.171], [7.622, 9.963, 22.647], [3.784, 1.208, 23.144], [3.818, 1.089, 16.533], [1.119, 6.457, 24.239], [7.667, 1.21, 24.604], [10.151, 6.459, 22.845], [10.15, 2.959, 22.847], [10.14, 1.376, 18.957], [2.414, 4.708, 24.615], [1.119, 2.957, 24.239], [5.442, 6.575, 15.473], [3.322, 6.521, 17.015], [5.49, 8.12, 17.415], [7.666, 4.709, 24.602], [6.374, 2.956, 24.233], [3.729, 8.461, 21.03], [9.036, 4.708, 23.131], [7.78, 9.751, 20.445], [10.043, 4.658, 18.612], [2.211, 2.778, 20.584], [10.473, 1.207, 24.659], [6.072, 10.3, 19.463], [9.823, 6.362, 19.645], [5.227, 1.206, 24.665], [8.191, 8.882, 15.789], [1.757, 1.716, 15.107], [1.12, 9.956, 24.239], [10.472, 4.708, 24.661], [2.373, 6.461, 22.658], [0.426, 3.279, 19.746], [1.376, 5.957, 16.407], [8.655, 2.962, 18.801], [0.508, 3.374, 14.894], [10.149, 9.957, 22.848], [3.617, 1.231, 20.931], [8.961, 8.204, 21.059], [4.897, 9.957, 22.852], [6.373, 6.456, 24.232], [2.414, 1.211, 24.616], [5.226, 8.206, 24.664], [7.881, 6.583, 20.364], [9.037, 1.208, 23.132], [9.381, 2.274, 14.585], [2.372, 2.962, 22.656], [7.624, 6.461, 22.646], [7.622, 2.946, 20.558], [1.529, 5.412, 18.389], [2.414, 8.21, 24.613], [3.786, 8.207, 23.142], [6.489, 8.094, 20.745], [4.967, 8.312, 19.487], [5.226, 4.707, 24.664], [7.666, 8.209, 24.601], [8.456, 4.692, 21.0], [2.323, 9.887, 20.561], [10.256, 8.175, 18.856], [10.472, 8.206, 24.661], [4.897, 2.957, 22.852], [1.859, 3.472, 13.146], [6.374, 9.956, 24.234], [9.037, 8.207, 23.131], [9.806, 6.695, 16.914], [3.289, 4.495, 20.748], [3.108, 2.806, 18.766], [4.898, 6.456, 22.85], [3.784, 4.707, 23.143], [2.372, 9.963, 22.657], [1.043, 8.521, 20.232], [1.025, 0.972, 20.453], [5.769, 3.382, 14.946], [1.162, 8.497, 17.458], [7.574, 4.97, 15.837], [5.958, 2.823, 19.59], [10.436, 3.969, 16.786], [8.573, 1.21, 20.906], [3.64, 8.783, 15.659], [3.66, 2.694, 14.942], [1.333, 7.515, 15.011], [4.054, 1.519, 13.174], [10.018, 7.339, 14.163], [8.078, 6.734, 14.253], [4.028, 4.753, 13.47], [1.903, 5.981, 12.404], [6.141, 5.278, 13.818], [0.113, 9.953, 15.03], [4.93, 4.073, 17.464], [8.809, 0.406, 15.273], [4.882, 6.339, 19.365], [4.652, 1.294, 18.62], [2.041, 10.084, 16.377], [1.117, 0.814, 17.724], [7.647, 5.411, 18.43], [6.908, 3.48, 17.116], [0.146, 5.349, 14.656], [3.471, 9.857, 18.775], [7.621, 7.048, 16.789]]}, "structure_after_r2SCAN": {"cell_angstrom": [10.5, 10.5, 30.0], "elements": "O O O O O O Si O Si Si Si O O O O O Si Si Si O O O O O O Si Si Si O O O Si O O O O Si O O O O Si O O O O Si Si O O Si Si O O Si O O O O O Si Si Si Si O O O Si O O O Si O O Hf O O Hf O Hf O O O Hf O Hf O O O O Hf O Hf Hf Hf Hf O O O O O O Hf O O O Hf O Hf O O O O Hf O O Hf Hf O O O Hf O O Hf O Hf O O O Hf Hf O O O Hf Hf O O O O Hf O O O O O O O O O O Pa O O Pa O O O Pa O O Pa O Pa Pa O O Pa O O Pa", "tags": "1011100110110100010100100110001000010111100100001000111100111110010101012111221222212211122121112112112221111211222212122112211221112212211122211111111111111111111111111111", "positions_angstrom": [[7.763, 2.608, 9.991], [5.072, 6.774, 6.633], [3.399, 7.041, 10.574], [6.127, 3.556, 12.085], [9.803, 6.454, 12.172], [7.881, 7.636, 6.296], [1.552, 8.604, 6.638], [7.162, 9.592, 12.641], [4.007, 5.627, 9.964], [4.148, 9.952, 6.471], [8.174, 0.038, 11.776], [3.363, 4.446, 10.9], [2.979, 3.093, 6.54], [4.435, 9.449, 12.482], [3.766, 5.393, 8.363], [9.77, 1.144, 8.728], [4.413, 2.364, 6.772], [5.83, 8.625, 12.272], [8.202, 1.289, 9.131], [5.599, 5.831, 10.05], [1.189, 4.68, 8.122], [5.832, 3.13, 6.464], [1.959, 0.186, 12.279], [2.469, 7.542, 7.503], [9.342, 5.638, 5.575], [1.907, 7.014, 11.212], [3.602, 0.315, 12.085], [9.357, 4.074, 6.021], [6.7, 7.83, 8.487], [0.802, 9.751, 7.502], [1.021, 6.736, 9.918], [0.252, 5.694, 8.983], [4.373, 0.968, 5.923], [9.897, 6.681, 7.983], [2.63, 5.498, 6.04], [7.95, 6.522, 10.459], [3.447, 0.871, 8.925], [7.956, 1.558, 12.308], [0.687, 9.858, 10.066], [2.491, 3.992, 15.734], [8.454, 4.243, 12.022], [7.42, 2.819, 6.744], [1.883, 1.278, 8.742], [8.199, 7.529, 18.676], [0.444, 3.66, 5.934], [4.423, 2.023, 8.36], [1.805, 4.212, 6.665], [0.62, 0.262, 8.741], [5.93, 7.141, 12.888], [3.784, 10.035, 8.063], [9.432, 7.019, 6.442], [6.34, 7.835, 6.91], [1.269, 8.292, 12.021], [9.857, 4.818, 9.982], [6.566, 7.128, 9.927], [10.063, 0.635, 16.956], [8.34, 2.939, 5.335], [7.462, 1.465, 7.677], [6.007, 8.417, 10.694], [3.8, 0.626, 10.494], [4.577, 7.252, 16.343], [9.005, 5.523, 11.168], [2.776, 4.51, 12.468], [3.541, 6.37, 7.088], [8.438, 3.956, 7.42], [7.928, 0.033, 10.156], [2.795, 9.296, 5.766], [7.51, 2.959, 11.569], [5.598, 9.187, 6.346], [9.728, 10.096, 12.182], [0.24, 7.899, 5.899], [0.762, 9.813, 11.659], [7.963, 2.436, 22.51], [7.065, 1.273, 16.625], [3.918, 4.598, 18.705], [9.677, 9.552, 19.067], [7.962, 9.438, 22.51], [4.124, 0.683, 23.007], [4.132, 0.822, 16.41], [1.459, 5.932, 24.102], [8.006, 0.685, 24.467], [10.491, 5.934, 22.708], [10.49, 2.434, 22.71], [10.54, 0.874, 18.978], [2.754, 4.182, 24.478], [1.459, 2.432, 24.103], [5.51, 6.389, 15.32], [3.555, 6.213, 17.081], [5.768, 7.688, 17.378], [8.006, 4.184, 24.465], [6.713, 2.431, 24.097], [4.017, 7.944, 20.9], [9.376, 4.183, 22.995], [8.087, 9.264, 20.354], [10.334, 4.155, 18.668], [2.605, 2.266, 20.481], [10.813, 0.682, 24.523], [6.428, 9.871, 19.34], [10.054, 5.882, 19.564], [5.567, 0.681, 24.528], [8.074, 9.036, 16.41], [1.895, 1.471, 15.161], [1.459, 9.431, 24.103], [10.812, 4.183, 24.524], [2.713, 5.936, 22.521], [0.819, 2.765, 19.666], [1.574, 5.697, 16.457], [9.0, 2.423, 18.67], [0.611, 3.13, 14.892], [10.489, 9.432, 22.712], [4.005, 0.719, 20.726], [9.283, 7.705, 20.919], [5.237, 9.432, 22.715], [6.713, 5.931, 24.096], [2.754, 0.686, 24.479], [5.566, 7.681, 24.528], [8.11, 6.093, 20.274], [9.376, 0.683, 22.995], [9.427, 2.029, 14.743], [2.711, 2.437, 22.52], [7.964, 5.936, 22.51], [7.921, 2.41, 20.4], [1.807, 4.984, 18.381], [2.754, 7.684, 24.477], [4.126, 7.682, 23.005], [6.79, 7.656, 20.756], [5.325, 7.828, 19.448], [5.566, 4.182, 24.528], [8.005, 7.684, 24.464], [8.763, 4.149, 20.806], [2.641, 9.407, 20.417], [10.498, 7.707, 18.838], [10.812, 7.681, 24.525], [5.237, 2.432, 22.715], [1.864, 3.353, 13.113], [6.713, 9.431, 24.097], [9.377, 7.682, 22.994], [10.072, 6.589, 16.873], [3.668, 4.008, 20.671], [3.566, 2.398, 18.688], [5.238, 5.931, 22.713], [4.124, 4.182, 23.006], [2.711, 9.438, 22.521], [1.388, 8.018, 20.118], [1.349, 0.5, 20.568], [5.829, 3.25, 14.836], [1.438, 8.208, 17.427], [7.647, 4.895, 15.518], [6.34, 2.292, 19.257], [10.567, 3.798, 16.74], [8.924, 0.722, 20.783], [3.848, 8.585, 15.816], [3.817, 2.468, 15.004], [1.788, 7.202, 15.054], [4.093, 1.43, 13.13], [10.522, 7.172, 14.059], [8.484, 7.191, 14.557], [4.052, 4.66, 13.474], [1.926, 5.925, 12.412], [6.17, 5.103, 13.737], [0.146, 9.405, 14.9], [5.212, 3.734, 17.306], [8.816, 0.127, 15.448], [5.333, 5.833, 19.323], [4.963, 0.769, 18.468], [2.079, 9.77, 16.279], [1.802, 0.338, 18.031], [7.95, 4.914, 18.254], [7.227, 3.279, 16.954], [0.329, 5.162, 14.639], [3.925, 9.384, 18.708], [7.884, 6.906, 16.638]]}, "run_times": ["melt and quench of 2 cells with the learned potential PET-MAD, 64 runs (172 atoms): 2,159 to 5,336 s each on 4 vCPUs (AMD EPYC, Intel Xeon).", "r²SCAN relaxation, 128 runs (172 atoms): 265 to 5,356 s each on 16 vCPUs (AMD EPYC, Intel Xeon).", "HSE06 single point, 4 runs (172 atoms): 489 to 1,378 s each on 16 vCPUs (AMD EPYC, Intel Xeon)."]}